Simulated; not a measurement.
{"formula": "Ba2MgF6", "space_group": "P2_1/c", "property": "orbital make-up of the electronic states", "method": {"name": "r²SCAN, with Löwdin's projections of the states", "program": "our DFT code", "known_error": "In our tests on 61 crystals, our DFT code and VASP agreed within 0.05 eV on a centre and 1 point on a share nine times in ten, but another choice of orbitals often changes a share by 10 to 60% of itself, and typically moves a centre by 0.1 eV, or by 0.3 for an early metal's d and 0.7 for a metal's p."}, "notes": ["Our DFT code projects the states on free atoms' orbitals, made orthogonal by Löwdin's method, and our own script averages over energy, so counts and shares are approximate.", "A shell's centre is the mean energy of the middle 80% of its filled states, over all its element's atoms, and its marks are the means around their 10% and 90% points. Its count includes its share of the bonds, so a formally empty shell has one too.", "What a shell has below the lowest energy that is counted, as in the 2s bands of N, O and F, is left out, so its count can be short.", "Energies are from the valence-band top, and states are counted down to −12 eV, or −17 for Ba 5p. A shell may have gaps between its marks, so its centre is a mean and needn't be a level. Weight in a distant band can pull a mark far out, and the centre too.", "The shares of the highest filled and the lowest empty state are means over any states that are degenerate with them. Those within 0.3 eV can differ, since a flatter band nearby can outweigh that state.", "The empty d shell of Ba is projected on for the shares, and not for the counts.", "The d shell of Ba is wide enough to take in part of the neighbours' states, so its weight in the filled states can be too high.", "These states are calculated without spin–orbit coupling, which would split Ba 5p.", "The remaining notes are on the crystal's structure and ground state.", "The gap of a halide in r²SCAN is typically 25 to 35% too narrow, by our tests."], "caution": "Some of these results are doubtful; see the notes after them.", "structure": {"cell": {"a": 5.588, "b": 6.8, "c": 9.452, "beta": 121.46}, "sites": [["Ba", "4e", 0.2806, 0.0923, 0.7374], ["Mg", "2a", 0, 0, 0], ["F", "4e", 0.1377, 0.0397, 0.2357], ["F", "4e", 0.1961, 0.7368, 0.0566], ["F", "4e", 0.336, 0.1414, 0.0378]], "relaxed_in": "r²SCAN", "starting_structure": "a calculated one from the Alexandria database"}, "values": {"filled_shells": {"Ba 5p": {"electrons_per_atom": 5.9, "centre_eV": -8.32, "lower_mark_eV": -8.6, "upper_mark_eV": -7.1}, "F 2p": {"electrons_per_atom": 5.8, "centre_eV": -0.9, "lower_mark_eV": -1.9, "upper_mark_eV": -0.2}}, "shares_within_0.3_eV_of_the_valence_band_top_percent": {"F 2p": 97, "Ba 5d": 1, "the rest": 3}, "shares_within_0.3_eV_of_the_conduction_band_bottom_percent": {"Ba 5d": 4, "F 2p": 1, "the rest": 95}, "shares_of_the_highest_filled_state_percent": {"F 2p": 98, "the rest": 2}, "shares_of_the_lowest_empty_state_percent": {"Ba 5d": 2, "the rest": 97}}, "ground_state": {"method": "r²SCAN", "program": "our DFT code", "energy_above_hull_meV_per_atom": 51, "magnetic_order": "none"}, "notes_on_the_results": {"notes": ["The highest energy at which Ba 5p holds most of the states is −8.02 eV, and the next band begins 5.55 eV above that.", "The rest of the states lies in shells that aren't named, such as most elements' outer s, or in no orbital, as between the atoms. At the conduction-band bottom it is so large that the named shells are a poor description. Most metals' empty p shells aren't projected on, so their neighbours' counts and shares take in part of that weight.", "The remaining notes are on the crystal's structure and ground state.", "Another structure of this formula, one from Alexandria in space group I4/mmm, lies 44 meV per atom below the crystal."]}, "run_times": {"this_property": ["Our DFT code, r²SCAN single point with density of states, 2 runs (18 atoms, 60 k-points, 560-point k-mesh for the density of states): 35 to 37 s each on 16 vCPUs (AMD EPYC).", "Of these, the runs added for the analysis of the shells (methods run: r²SCAN) used 9.3 vCPU-minutes.", "Of these, the runs added for the analysis of the band edges (methods run: r²SCAN) used 9.9 vCPU-minutes.", "A calculation may also rest on runs that weren't added for it."]}}